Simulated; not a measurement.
{"formula": "BaRuAl4", "space_group": "Pmma", "property": "Bader charges", "method": {"name": "r²SCAN, with Bader's analysis of the density", "program": "our DFT code", "known_error": "In our tests on over 100 crystals, our DFT code's and VASP's mean charges of an element differed by 0.01 e in the median, and by about 0.3 e at most, in perchlorates, where our DFT code's match a calculation with all the electrons."}, "notes": ["Sites are numbered by element in the order of the structure's list, and are given only where an element's atoms differ by 0.05 e or more.", "A Bader charge is not an oxidation state: in a salt it's usually smaller, and in an alloy it also counts how the atoms share the space.", "Our own script averages the atoms' charges, and gives any maximum of the density on a bond between two like atoms of a non-metal or metalloid to those atoms.", "Electrons between the atoms, as in an electride, count as an atom's unless the density has a maximum there."], "structure": {"cell": {"a": 7.949, "b": 4.164, "c": 7.914}, "sites": [["Ba", "2e", 0.25, 0, 0.3985], ["Ru", "2e", 0.25, 0, 0.8346], ["Al", "2a", 0, 0, 0], ["Al", "2f", 0.25, 0.5, 0.0556], ["Al", "4j", 0.0744, 0.5, 0.76]], "relaxed_in": "r²SCAN", "starting_structure": "a calculated one from the Alexandria database"}, "values": {"mean_charges_e": {"Ba": 1.14, "Ru": -4.62, "Al": 0.87}, "charges_of_unlike_sites_e": {"Al1": 1.59, "Al2": 0.52, "Al3": 0.68}, "mean_basin_volumes_Å3": {"Ba": 28.9, "Ru": 39.2, "Al": 15.7}}, "ground_state": {"method": "r²SCAN", "program": "our DFT code", "energy_above_hull_meV_per_atom": 99, "magnetic_order": "none"}, "run_times": {"this_property": ["Our DFT code, r²SCAN single point with Bader charges (12 atoms, 350 k-points): 8 s on 16 vCPUs (AMD EPYC)."]}}